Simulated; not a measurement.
{"formula": "ZrVSn", "space_group": "P4/nmm", "property": "Bader charges", "method": {"name": "r²SCAN, with Bader's analysis of the density", "program": "our DFT code", "known_error": "In our tests on over 100 crystals, our DFT code's and VASP's mean charges of an element differed by 0.01 e in the median, and by about 0.3 e at most, in perchlorates, where our DFT code's match a calculation with all the electrons."}, "notes": ["A Bader charge is not an oxidation state: in a salt it's usually smaller, and in an alloy it also counts how the atoms share the space.", "Our own script averages the atoms' charges, and gives any maximum of the density on a bond between two like atoms of a non-metal or metalloid to those atoms.", "Electrons between the atoms, as in an electride, count as an atom's unless the density has a maximum there.", "The values leave out spin–orbit coupling.", "The remaining notes are on the crystal's structure and ground state.", "r²SCAN's large moments on V made several metals' volumes over 5% too large in our tests."], "caution": "The crystal's structure or ground state is in some doubt; see the notes after the results.", "structure": {"origin_choice": 2, "cell": {"a": 3.936, "c": 7.749}, "sites": [["Zr", "2c", 0.25, 0.25, 0.3652], ["V", "2a", 0.75, 0.25, 0], ["Sn", "2c", 0.25, 0.25, 0.7473]], "relaxed_in": "r²SCAN", "starting_structure": "a calculated one from the Alexandria database"}, "values": {"mean_charges_e": {"Zr": 1.23, "V": 0.48, "Sn": -1.71}, "mean_basin_volumes_Å3": {"Zr": 17.2, "V": 14.5, "Sn": 28.2}}, "ground_state": {"method": "r²SCAN", "program": "our DFT code", "energy_above_hull_meV_per_atom": 64, "magnetic_order": "antiferromagnetic"}, "notes_on_the_results": {"notes": ["The remaining notes are on the crystal's structure and ground state.", "Another structure of this formula, one built by analogy with a form of ZrVGe, in space group I4/mmm, lies 11 meV per atom below the crystal.", "Only some starts reach its moments, and DFT often gives such a metal moments that the real one lacks, so this one's may not be real."]}, "run_times": {"this_property": ["Our DFT code, r²SCAN single point with Bader charges (12 atoms, 392 k-points, spin-polarised): 14 s on 16 vCPUs (AMD EPYC)."]}}